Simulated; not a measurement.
{"formula": "Mn5(PO4)2(P2O7)2", "space_group": "P2_1/c", "property": "orbital make-up of the electronic states", "method": {"name": "r²SCAN+U (U = 1.7 eV on Mn), with Löwdin's projections of the states", "program": "our DFT code", "known_error": "In our tests on eleven compounds of Cr to Ni, VASP's U, which acts on other orbitals than our DFT code's, gave the d states 1 to 9 points more of the valence edge, in one made the lowest empty state another band's, and moved the d states' centre up by up to 0.4 eV and the anion's p down by up to 0.6 in the five where those were compared, while another choice of orbitals often changes a share by 10 to 60% of itself."}, "notes": ["Our DFT code projects the states on free atoms' orbitals, made orthogonal by Löwdin's method, and our own script averages over energy, so counts and shares are approximate.", "A shell's centre is the mean energy of the middle 80% of its filled states, over all its element's atoms, and its marks are the means around their 10% and 90% points. Its count includes its share of the bonds, so a formally empty shell has one too.", "What a shell has below the lowest energy that is counted, as in the 2s bands of N, O and F, is left out, so its count can be short.", "Energies are from the Fermi level, and states are counted down to −12 eV. A shell may have gaps between its marks, so its centre is a mean and needn't be a level. Weight in a distant band can pull a mark far out, and the centre too.", "The U lowers the filled states of the shell that it acts on and raises the empty ones, so these figures depend on its size.", "Densities of states are of both spins, and are converged to about 5%, except beside narrow peaks and in dips. Those at the Fermi level are averaged over about 0.1 eV, so beside a steep edge they take in its tail.", "The rest of the states lies in shells that aren't named, such as most elements' outer s, or in no orbital, as between the atoms. Most metals' empty p shells aren't projected on, so their neighbours' counts and shares take in part of that weight.", "The remaining notes are on the crystal's structure and ground state.", "r²SCAN+U can choose the wrong magnetic order, or give one to a crystal that really has none."], "caution": "The crystal's structure or ground state is in some doubt; see the notes after the results.", "structure": {"cell": {"a": 12.286, "b": 7.04, "c": 10.539, "beta": 106.7}, "sites": [["Mn", "2a", 0, 0, 0], ["Mn", "4e", 0.1383, 0.204, 0.3034], ["Mn", "4e", 0.3292, 0.5054, 0.3006], ["P", "4e", 0.0924, 0.7553, 0.7784], ["P", "4e", 0.2575, 0.1369, 0.0854], ["P", "4e", 0.4169, 0.6688, 0.603], ["O", "4e", -0.0023, 0.181, 0.1476], ["O", "4e", -0.0029, 0.2235, 0.8606], ["O", "4e", 0.1546, 0.5791, 0.8367], ["O", "4e", 0.1705, 0.577, 0.2753], ["O", "4e", 0.1609, 0.5065, 0.5611], ["O", "4e", 0.2438, 0.2181, 0.6884], ["O", "4e", 0.2663, 0.2273, 0.9583], ["O", "4e", 0.3654, 0.6676, 0.1552], ["O", "4e", 0.3705, 0.0268, 0.1508], ["O", "4e", 0.3851, 0.663, 0.4522], ["O", "4e", 0.4555, 0.1541, 0.8321]], "relaxed_in": "r²SCAN+U (U = 1.7 eV on Mn)", "starting_structure": "a calculated one from the Materials Project"}, "values": {"filled_shells": {"Mn 3d": {"electrons_per_atom": 4.9, "centre_eV": -4.12, "lower_mark_eV": -7.0, "upper_mark_eV": -1.6}, "P 3p": {"electrons_per_atom": 1.1, "centre_eV": -6.78, "lower_mark_eV": -9.4, "upper_mark_eV": -3.5}, "O 2p": {"electrons_per_atom": 5.0, "centre_eV": -4.59, "lower_mark_eV": -8.2, "upper_mark_eV": -2.1}}, "states_at_the_fermi_level_per_eV_per_atom": 0.11, "mean_states_per_eV_per_atom_in_ranges_from_the_fermi_level": {"−1.5 to 0 eV": 0.11, "−0.3 to 0 eV": 0.098, "0 to 0.3 eV": 0.1, "0 to 1.5 eV": 0.081}, "shares_at_the_fermi_level_percent": {"Mn 3d": 53, "O 2p": 40, "P 3p": 1, "the rest": 6}, "states_at_the_fermi_level_per_eV_per_atom_of_its_element": {"Mn 3d": 0.38, "P 3p": 0.006, "O 2p": 0.066}}, "ground_state": {"method": "r²SCAN+U", "program": "our DFT code", "energy_above_hull_meV_per_atom": 43, "magnetic_order": "ferromagnetic", "kind_of_order_is_decided_in_this_method": false}, "notes_on_the_results": {"notes": ["Within 1.5 eV of the Fermi level the density of states, per eV and atom and averaged over about 0.1 eV, is highest (0.29) at −1.30 eV. Within 1.5 eV of the Fermi level it is lowest (0.000) at the upper end of that range.", "The remaining notes are on the crystal's structure and ground state.", "The magnetic order is undecided, since the lowest states are too close to rank with confidence.", "The electrons with a U may settle in several states, and this is the lowest that a search found in this cell.", "The crystal comes out as a metal with its U, which suits insulators: a U favours moments, and an order of charges or orbitals that would open a gap can be missed."]}, "run_times": {"this_property": ["Our DFT code, r²SCAN+U single point with density of states (66 atoms, 60 k-points, 420-point k-mesh for the density of states, spin-polarised): 16 min on 16 vCPUs (AMD EPYC)."]}}